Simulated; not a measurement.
{"formula": "SrCo2B2", "space_group": "I4/mmm", "property": "Bader charges", "method": {"name": "r²SCAN, with Bader's analysis of the density", "program": "our DFT code", "known_error": "In our tests on over 100 crystals, our DFT code's and VASP's mean charges of an element differed by 0.01 e in the median, and by about 0.3 e at most, in perchlorates, where our DFT code's match a calculation with all the electrons."}, "notes": ["A Bader charge is not an oxidation state: in a salt it's usually smaller, and in an alloy it also counts how the atoms share the space.", "Our own script averages the atoms' charges, and gives any maximum of the density on a bond between two like atoms of a non-metal or metalloid to those atoms.", "Electrons between the atoms, as in an electride, count as an atom's unless the density has a maximum there."], "values": {"mean_charges_e": {"Sr": 1.38, "Co": -0.13, "B": -0.56}, "mean_basin_volumes_Å3": {"Sr": 18.0, "Co": 12.3, "B": 12.8}}, "structure": {"cell": {"a": 3.603, "c": 10.498}, "sites": [["Sr", "2a", 0, 0, 0], ["Co", "4d", 0, 0.5, 0.25], ["B", "4e", 0, 0, 0.3213]], "relaxed_in": "r²SCAN", "starting_structure": "a calculated one, made by putting other elements into a structure from the Materials Project or the Crystallography Open Database and relaxing it with the learned potential PET-OMat"}, "ground_state": {"method": "r²SCAN", "program": "our DFT code", "energy_above_hull_meV_per_atom": 0, "magnetic_order": "none"}, "run_times": {"this_property": ["Our DFT code, r²SCAN single point with Bader charges (5 atoms, 1,600 k-points): 16 s on 4 vCPUs (AMD EPYC)."]}}